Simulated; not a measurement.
{"formula": "GaAlAs2", "space_group": "R3m", "property": "point defect", "of": {"defect": "Ga on Al's site"}, "method": {"name": "r²SCAN supercell at one k-point, searched from several starting structures in PBEsol, corrected for its size, and set against HSE06's band edges", "program": "VASP 6.6.1, with our DFT code for the band edges and the permittivity, and pydefect 0.10.1 for the correction", "known_error": "This sort of defect wasn't checked systematically, but donors' levels deeper than 0.1 eV were 0.4 eV from measured ones on average, and anion vacancies' 0.6 eV; formation energies were 0.5 eV off for Schottky and Frenkel pairs, nearly all in halides, and a like calculation of neutral oxygen vacancies was 0.8 eV off."}, "notes": ["Charges from +2 to −2 were calculated, in a supercell of 48 atoms whose images lie 10.6 Å apart. There, at one mean-value k-point, away from Γ, VASP relaxed 13 defect structures with PBEsol, and then, with r²SCAN, the best at each charge that the defect held. A relaxation stops, often at its first step in the second functional, once it is predicted to gain under 4 meV more in the first or 8 meV in the second, and that gain is counted. One that runs out of steps may have up to 50 meV left. The size correction (after Kumagai and Oba) uses a static permittivity of 11.7 to 11.8 by axis.", "An electron that might trap itself beside it wasn't sought. Only the nearest neighbours are listed, so longer bonds may be left out.", "The remaining notes are on the crystal's structure and ground state.", "The gap in r²SCAN is typically 20 to 30% too narrow, by our tests."], "values": {"host_band_gap_eV": 1.72, "stable_charges": [0], "transition_levels": [], "formation_energy_with_fermi_level_at_valence_band_top_eV": {"0": -0.02}, "formation_energy_with_fermi_level_in_mid_gap_eV": -0.02, "growth_for_these_energies": {"favours_the_defect": "most", "chemical_potentials_from_elements_at_0_K_eV": {"Ga": 0.0, "Al": -0.34}, "in_equilibrium_with": ["solid GaAs from the Materials Project"]}}, "structure": {"cell": {"a": 4.012, "c": 19.652}, "sites": [["Ga", "3a", 0, 0, 0], ["Al", "3a", 0, 0, 0.4995], ["As", "3a", 0, 0, 0.125], ["As", "3a", 0, 0, 0.6247]], "relaxed_in": "r²SCAN", "starting_structure": "a calculated one from the Materials Project"}, "ground_state": {"method": "r²SCAN", "program": "our DFT code", "energy_above_hull_meV_per_atom": 3, "magnetic_order": "none"}, "notes_on_the_results": {"notes": ["Aligned by the mean electrostatic potential, HSE06's valence-band top lies 0.20 eV below r²SCAN's, and its conduction-band bottom 0.19 eV above r²SCAN's, whose gap is 1.32 eV with the supercell's settings. Unless it is said below, a deep level stays put while those edges move, so its depth changes by that edge's shift.", "The defect is neutral at every Fermi level, with no level in the gap.", "At a charge of 0, it has 4 As at 2.46 Å, where Al had 4 As at 2.45 Å.", "These energies put the crystal 3 meV per atom above its competing phases of other formulas, which is within the functional's error, so it is taken as level with them, which narrows the chemical potentials' range or fixes them.", "When neutral it costs about nothing, so it mixes freely with the host."]}, "run_times": {"this_property": ["Our DFT code, r²SCAN single point (4 atoms, 108 k-points): 4 s on 4 vCPUs (AMD EPYC).", "Our DFT code, HSE06 single point with band energies (4 atoms, 196 k-points, bands at 1 k-point): 27 s on 16 vCPUs (AMD EPYC).", "Our DFT code, r²SCAN single point with band energies (4 atoms, 196 k-points, bands at 4 k-points): 8 s on 4 vCPUs (AMD EPYC).", "Our DFT code, r²SCAN DFPT Γ-point phonons, permittivity and Born charges with their ground state (4 atoms, 256 k-points, 864-point k-mesh for the density and further k-points of its own for the field's response): 47 s on 4 vCPUs (AMD EPYC 9R45).", "pydefect, finite-size charge corrections, 12 runs: 2 to 3 s each on 4 vCPUs (AMD EPYC), summing to 26 s.", "Its runs, timed or not, include those on the perfect crystal, and any on an element, but not those behind its hull of competing phases."]}}